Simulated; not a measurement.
{"formula": "NaInWF6", "space_group": "P-31c", "property": "magnetic ordering temperature, exchange couplings and magnons", "method": {"name": "r²SCAN+U (U = 3 eV on W) fit to collinear orders' energies, with a classical Monte Carlo", "program": "The DFT code and UppASD 6.0.2", "known_error": "On oxides and fluorides with a U it was mostly too low, and came within a quarter of the measured ordering temperature for 7 of 9 in our first test but only 1 of 11 in a second, where it gave 0.1 to 2 times the measured one, and it was far too high for a ferromagnetic iodide."}, "notes": ["These values belong to the calculated collinear order, which may well not be the real one, and another order would have others.", "The couplings are from the energies of collinear orders, with the relaxed crystal held. 10 runs were made, in cells of up to 36 atoms. The k-meshes have 15 to 32 points.", "The values leave out spin–orbit coupling.", "The remaining notes are on the crystal's structure and ground state.", "The gap in r²SCAN+U may be too narrow, but a U on Mo or W can also open a gap in a crystal that is really a metal.", "The magnetic orders were compared without spin–orbit coupling, which is strong on W, and can change which is lowest.", "r²SCAN+U can choose the wrong magnetic order, or give one to a crystal that really has none."], "caution": "The crystal's structure or ground state is in some doubt; see the notes after the results.", "structure": {"cell": {"a": 5.741, "c": 11.502}, "sites": [["Na", "2c", "1/3", "2/3", 0.25], ["In", "2b", 0, 0, 0], ["W", "2d", "2/3", "1/3", 0.25], ["F", "12i", 0.043, 0.3908, 0.6514]], "relaxed_in": "r²SCAN+U (U = 3 eV on W)", "starting_structure": "a calculated one from the Alexandria database"}, "values": {"curie_temperature_K": null}, "ground_state": {"method": "r²SCAN+U", "program": "dft", "energy_above_hull_meV_per_atom": 131, "magnetic_order": "ferromagnetic", "kind_of_order_is_decided_in_this_method": false}, "notes_on_the_results": {"notes": ["They are fitted to E = −Σ J e·e over pairs of unit vectors, so a positive J favours parallel spins. There are 3 couplings, out to 8.8 Å, which take in those of longer bonds. The fit misses the energies by 0.00 meV per spin, where those energies span 0.06 meV per spin. The spins are W 2.0 μB, by the orders' net moments.", "No coupling reaches 0.01 meV, so its spins are as good as free, and there are no values.", "The remaining notes are on the crystal's structure and ground state.", "The lowest calculated mixture of competing phases rests on the fitted energy of W, with which that metal's compounds are usually off by 0.1 eV for each of its atoms, and seldom by over 0.3. Alloys and other metal-rich compounds of W are left out in r²SCAN+U, and one of them might lower the mixture.", "The magnetic order is undecided, since the lowest states are too close to rank with confidence.", "The gap depends on the order: in r²SCAN+U and on the same k-points, another state, with opposed spins and no net moment, has a gap that is 0.19 eV wider."]}, "run_times": {"this_property": ["r²SCAN+U single point, 3 runs (spin-polarised): from 21 s (18 atoms, 32 k-points) to 39 s (36 atoms, 16 k-points) on 4 vCPUs (Intel Xeon), summing to 85 s.", "r²SCAN+U single point, 7 runs (36 atoms, spin-polarised): from 10 s (15 k-points) to 47 s (16 k-points) on 16 vCPUs, summing to 2.6 min.", "Together these used 48 vCPU-minutes."]}}